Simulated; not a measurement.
{"formula": "PbBrF", "space_group": "P4/nmm", "property": "relaxed structure and ground state", "method": {"name": "LDA", "program": "dft", "in_general": "The crystal is relaxed with density functional theory in a plane-wave PAW code, using LDA, the local density approximation, with spin. DFT starts from a learned potential's guess (PET-MAD or PET-OMat) where that lies near the starting structure, and from the starting structure too where the guess goes far. A few collinear magnetic orders are tried wherever a moment survives, and the relaxation keeps the starting symmetry unless such an order lowers it. All this is at 0 K, for perfectly ordered crystals, without zero-point energy, spin–orbit coupling, a Hubbard U or long-range dispersion forces.", "caveats": ["Spin–orbit coupling, which is left out, may narrow this gap. In our tests on 186 insulators with lead, pooled over methods from PBE and r²SCAN to hybrids and G₀W₀, it took 0.3 eV off the gap in the median, and up to 1.4.", "Its PAW files were made for PBE, and in tests two programs' LDA formation energies typically differed by 0.01 eV per atom, and by 0.02 in oxides."]}, "values": {"volume_Å3_per_atom": 20.7, "density_g_per_cm3": 8.18, "formation_energy_eV_per_atom": -1.744, "band_gap_eV": 2.35, "least_direct_gap_eV": 2.35, "magnetic_order": "none"}, "structure": {"origin_choice": 2, "cell": {"a": 4.102, "c": 7.382}, "sites": [["Pb", "2c", 0.25, 0.25, 0.195], ["Br", "2c", 0.25, 0.25, 0.6463], ["F", "2a", 0.75, 0.25, 0]], "relaxed_in": "LDA", "starting_structure": "a measured one from the Crystallography Open Database", "before_relaxation": {"space_group": "P4/nmm", "origin_choice": 2, "cell": {"a": 4.18, "c": 7.59}, "sites": [["Pb", "2c", 0.25, 0.25, 0.195], ["Br", "2c", 0.25, 0.25, 0.65], ["F", "2a", 0.75, 0.25, 0]]}}, "measured": ["Measured at an unlisted temperature: a = 4.180 Å and c = 7.590 Å (Bannister, Mineralogical Magazine and Journal of the Mineralogical Society, 1935; COD 9011785). Cells that old were often given in kX units, and so may be 0.2% too short. The relaxed volume is 6.3% smaller. In the measured cell, the relaxed fractional coordinates put every atom within 0.03 Å of its measured place."], "notes_on_the_results": {"notes": ["Relaxed PbBrF: space group P4/nmm, 6 atoms in the primitive cell, 20.70 Å³ per atom, 8.18 g/cm³", "Neighbours: Pb has 4 F at 2.51 Å and 5 Br (4 at 3.13 and 1 at 3.33 Å). Br has 5 Pb (4 at 3.13 and 1 at 3.33 Å). F has 4 Pb at 2.51 Å.", "Formation energy: −1.744 eV per atom, from fcc Pb (space group Fm-3m), solid Br₂ (space group Cmce) and F₂ molecules.", "Magnetism: no moments survive from a start with parallel spins.", "Band gap (LDA): 2.35 eV, direct, at Z. Spin–orbit coupling, which is left out, may narrow this gap. In our tests on 186 insulators with lead, pooled over methods from PBE and r²SCAN to hybrids and G₀W₀, it took 0.3 eV off the gap in the median, and up to 1.4."]}, "run_times": {"this_calculation": ["LDA single point (6 atoms, 64 k-points, spin-polarised): 4 s on 4 vCPUs (AMD EPYC).", "LDA relaxation, 2 runs (6 atoms): 7 s (64 k-points, 7 steps) and 7 s (294 k-points, 5 steps) on 4 vCPUs (AMD EPYC).", "LDA single point with band energies, 2 runs (6 atoms, 64 k-points): 2 s (bands at 3 k-points) and 3 s (bands at 67 k-points) on 4 vCPUs (AMD EPYC).", "Together these used 92 vCPU-seconds."]}}